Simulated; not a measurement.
{"subject": "Segregation of P in place of Al to the coincidence interface of Al3Sc(111) with two sheets of graphene", "series": ["Guests in place of Al at the coincidence interface of Al3Sc(111) with two sheets of graphene, in which the guest changes", "P in place of Al at the interfaces of Al3Sc (L12), in which the other material or the faces that meet changes"], "method": "Plane-wave PAW r²SCAN+rVV10, at a cutoff of 390 eV, with no spin–orbit coupling, zero-point energy or entropy. The periodic cell has 136 sites and one guest for every 0.87 nm² of the interface, 10.0 Å from its images. Its size is fixed, and its second interface, whose atoms are held, is 15.6 Å away across the Al3Sc. The learned potential PET-MAD proposed forms at the interface from 57 starts. r²SCAN+rVV10 relaxed 7 of those forms, mostly the likeliest to be lowest. The perfect crystal, in a cell of 108 sites, was searched likewise. Throughout, the perfect crystal included, the guest replaces one Al atom. It may prefer another sort of site, which isn't compared here. A guest beside a vacancy wasn't tried, and a large one may lie lower there. Nor was it tried on the sites of the C or inside that, where it may lie lower. Relaxations ran to 0.015 eV/Å, looser than the program's default, on 4 k-points with a Gaussian smearing of 0.25 eV. Each energy is a single point on 28 k-points, at a smearing of 0.15 eV, with a search for lower electronic states, extrapolated to no smearing. In those the program solves a few k-points and interpolates to the rest, which isn't its default, and the search's trials take a coarser mesh. The other cells' meshes are about as dense. The other methods are such single points on r²SCAN+rVV10's lowest structures, scaled to their own volume of Al3Sc: rev-vdW-DF2 (390 eV, lengths × 1.0035) and RPBE+D4 (390 eV, lengths × 0.9961). Neighbours are an element's atoms up to 1.25 times as far as its nearest. A segregation energy is a form's energy less that of the guest's lowest form in the perfect crystal, so a negative one means that the interface binds it. Whether the guest would dissolve or precipitate isn't tested.", "known_errors": "In our tests on 6 cases at interfaces, twice the area moved the lowest segregation energy by 0.04 eV on average (8% of the mean size, and at most 0.11 eV), and the change in the work of separation by 0.07 eV on average (8% of the mean size, and at most 0.18 eV). Harder searches on other potentials found a form over 0.05 eV lower, in the bulk or at the interface, in none of 20 random cases, and on the faces in 4 of 20. None of those tests had a compound wire or SiO2. ", "lab_check": "Too few measurements could be compared to pass or fail our segregation energies at interfaces. Against the only one, a loosely measured enthalpy at Al's interface with Al₂O₃, r²SCAN bound the guest too weakly, by 57% of the measured size.", "clean_interface": {"method": "r²SCAN+rVV10", "surface_cells_of_wire_and_partner": [3, 16], "angle_between_their_shortest_lattice_vectors_deg": 30.0, "wire_strain_percent": 0, "partner_principal_strains_percent": [1.8, 1.8], "wire_thickness_A": 15.6, "partner_thickness_A": 7.0, "wire_atoms_in_a_full_layer": 12, "wire_atoms_added_at_the_interface": 0, "wires_outer_layers": [{"atoms": 12, "spacing_from_the_partners_first_layer_A": 3.65}], "pairs_across_the_interface": {"Al-C": {"shortest_A": 3.61}, "Sc-C": {"shortest_A": 3.73}}, "work_of_separation_J_m2": 0.34, "work_of_parting_one_layer_within_the_wire_J_m2": 2.62, "found_by": "learned potentials' searches over translations and the number of the wire's formula units, with the lowest forms relaxed in r²SCAN+rVV10. The orientation and termination were chosen, and the interface was kept sharp."}, "in_the_perfect_crystal": [{"form": "in place of Al", "r²SCAN+rVV10": {"site_without_the_guest": {"neighbours": "4 Sc at a mean 2.89 Å and 8 Al at a mean 2.89 Å", "Voronoi_volume_A3": 17.0}, "guest_to_neighbours_A": {"Sc": [2.77, 2.77, 2.77, 2.77], "Al": [2.93, 2.94, 2.94, 2.94, 2.94, 2.94, 2.94, 2.94]}, "guest_Voronoi_volume_A3": 16.8, "largest_move_of_the_host_A": 0.12, "guest_Bader_charge_e": -1.66}}], "at_the_interface": [{"form": "in place of Al, 1.8 Å from the plane", "such_places_per_nm2": 3.47, "r²SCAN+rVV10": {"site_without_the_guest": {"neighbours": "6 Al at a mean 2.90 Å, 3 Sc at a mean 2.93 Å and 12 C at a mean 4.26 Å", "Voronoi_volume_A3": 21.3}, "guest_to_neighbours_A": {"Sc": [2.74, 2.74, 2.82], "Al": [2.76, 2.77, 2.81, 2.81, 3.15, 3.15]}, "guest_Voronoi_volume_A3": 20.6, "largest_move_of_the_host_A": 0.18, "guest_Bader_charge_e": -1.7, "segregation_energy_eV": -1.22}}, {"form": "in place of Al, 1.8 Å from the plane (the roomiest site)", "such_places_per_nm2": 3.47, "r²SCAN+rVV10": {"site_without_the_guest": {"neighbours": "6 Al at a mean 2.90 Å, 3 Sc at a mean 2.94 Å and 10 C at a mean 4.16 Å", "Voronoi_volume_A3": 21.4}, "guest_to_neighbours_A": {"Sc": [2.74, 2.74, 2.83], "Al": [2.76, 2.76, 2.81, 2.82, 3.15, 3.15]}, "guest_Voronoi_volume_A3": 20.7, "largest_move_of_the_host_A": 0.17, "guest_Bader_charge_e": -1.69, "segregation_energy_eV": -1.21}}, {"form": "in place of Al, 1.8 Å from the plane", "such_places_per_nm2": 3.47, "r²SCAN+rVV10": {"site_without_the_guest": {"neighbours": "6 Al at a mean 2.90 Å, 3 Sc at a mean 2.94 Å and 10 C at a mean 4.16 Å", "Voronoi_volume_A3": 21.4}, "guest_to_neighbours_A": {"Sc": [2.73, 2.75, 2.83], "Al": [2.78, 2.79, 2.81, 2.82, 3.12, 3.13]}, "guest_Voronoi_volume_A3": 20.7, "largest_move_of_the_host_A": 0.17, "guest_Bader_charge_e": -1.67, "segregation_energy_eV": -1.2}}, {"form": "in place of Al, 4.2 Å from the plane", "such_places_per_nm2": 3.47, "r²SCAN+rVV10": {"site_without_the_guest": {"neighbours": "8 Al at a mean 2.91 Å and 4 Sc at a mean 2.89 Å", "Voronoi_volume_A3": 17.2}, "guest_to_neighbours_A": {"Sc": [2.65, 2.69, 2.74, 2.74], "Al": [2.85, 2.85, 2.95, 2.96, 3.08, 3.08, 3.08, 3.09]}, "guest_Voronoi_volume_A3": 16.8, "largest_move_of_the_host_A": 0.33, "guest_Bader_charge_e": -1.68, "segregation_energy_eV": -0.72}}, {"form": "in place of Al, 4.2 Å from the plane (the tightest site)", "such_places_per_nm2": 3.47, "r²SCAN+rVV10": {"site_without_the_guest": {"neighbours": "8 Al at a mean 2.91 Å and 4 Sc at a mean 2.89 Å", "Voronoi_volume_A3": 17.2}, "guest_to_neighbours_A": {"Sc": [2.65, 2.7, 2.74, 2.74], "Al": [2.84, 2.84, 2.96, 2.96, 3.08, 3.08, 3.08, 3.09]}, "guest_Voronoi_volume_A3": 16.9, "largest_move_of_the_host_A": 0.31, "guest_Bader_charge_e": -1.68, "segregation_energy_eV": -0.71}}, {"form": "in place of Al, 4.2 Å from the plane", "such_places_per_nm2": 3.47, "r²SCAN+rVV10": {"site_without_the_guest": {"neighbours": "8 Al at a mean 2.91 Å and 4 Sc at a mean 2.89 Å", "Voronoi_volume_A3": 17.2}, "guest_to_neighbours_A": {"Sc": [2.65, 2.7, 2.73, 2.74], "Al": [2.84, 2.84, 2.97, 2.97, 3.08, 3.08, 3.09, 3.09]}, "guest_Voronoi_volume_A3": 16.9, "largest_move_of_the_host_A": 0.31, "guest_Bader_charge_e": -1.68, "segregation_energy_eV": -0.7}}], "lowest_form": {"segregation_energy_eV": {"r²SCAN+rVV10": -1.22, "rev-vdW-DF2": -1.05, "RPBE+D4": -1.09}, "agreement": "The methods agree on the sign. In r²SCAN+rVV10, rev-vdW-DF2 and RPBE+D4 the interface binds the guest. They span 0.17 eV, or 14% of the largest."}, "cohesion": {"method": "The cell is parted between its two materials by 13 Å of vacuum, with a dipole correction, and relaxed. The change in the work of separation is the guest's energy on the faces less that in its lowest form at the interface (Rice and Wang's measure), so a positive one strengthens it and a negative one embrittles it. This is ideal brittle parting, with no plasticity, and it matters only as far as the guest gathers there. r²SCAN+rVV10 relaxed 2 of the potential's forms on the faces. The two materials stay joined at the cell's second interface.", "lab_check": "This sort missed its lab check, of the sign of a guest's effect on adhesion. With the guest in the lowest form that counted on either face, r²SCAN (in some cases r²SCAN+rVV10) had the right sign in 12 of 13 cases where it lowers a measured adhesion, and in 6 of 11 where it raises one (3 of 11 before we found values on oxides' faces unsound, and stopped counting them). With the guest kept on the wire's face those were 9 of 13 and 9 of 11. Most of the measurements are loose, and a bare face can be far more reactive than a real one.", "with_the_guest_on_the_face_of_the_wire": {"form": "in place of Al, 0.2 Å beneath the outermost plane of the face of Al3Sc", "r²SCAN+rVV10": {"site_without_the_guest": {"neighbours": "6 Al at a mean 2.91 Å and 3 Sc at a mean 2.94 Å"}, "guest_to_neighbours_A": {"Sc": [2.74, 2.74, 2.81], "Al": [2.77, 2.78, 2.81, 2.81, 3.14, 3.14]}, "largest_move_of_the_host_A": 0.17, "guest_Bader_charge_e": -1.7, "change_in_work_function_eV": -0.07, "segregation_energy_eV": -1.19}, "change_in_work_of_separation_eV_per_guest": {"r²SCAN+rVV10": 0.02, "rev-vdW-DF2": 0.0, "RPBE+D4": 0.0}, "at_this_coverage": {"r²SCAN+rVV10": {"J_m2": 0.0, "percent_of_the_clean_work": 1.1}}, "agreement": "In r²SCAN+rVV10, rev-vdW-DF2 and RPBE+D4 the value is within 0.05 eV of zero."}, "with_the_guest_on_the_face_of_the_other_material": "No form there counted, so there's no value, though that parting may be the easier one."}, "structure": {"about": "The lowest form at the interface, relaxed in r²SCAN+rVV10, in Å, from the guest outwards. The interface is normal to z.", "cell": [[8.655, 4.997, 0.0], [-8.655, 4.997, 0.0], [0.0, 0.0, 22.606]], "atoms": "P 0.00 0.00 0.00; Sc 2.73 0.15 0.05; Sc -2.74 0.15 0.05; Al 1.38 -2.38 0.16; Al -1.39 -2.39 0.16; Al -1.43 -0.74 -2.30; Al 1.43 -0.74 -2.30; Sc 0.00 1.76 -2.21; Al 1.50 2.76 0.20; Al -1.51 2.75 0.20; Al 0.00 -3.20 -2.27; C -0.63 -0.98 3.79; C 0.81 -0.98 3.79; C -1.35 0.27 3.78; Al 2.88 1.83 -2.25; Al -2.88 1.83 -2.25; C 1.53 0.27 3.78; C -0.63 1.52 3.79; C 0.81 1.52 3.79; C -1.35 -2.23 3.81; C 1.53 -2.23 3.81; C -2.79 0.27 3.78; C 2.98 0.27 3.79; Sc 0.00 -4.86 0.05; Sc 0.00 -1.54 -4.64; Sc -2.89 -3.20 -2.31; Sc 2.89 -3.20 -2.31; C -1.35 2.77 3.80; Al 4.32 -2.34 0.21; Al -4.33 -2.34 0.21; Al 4.34 -0.71 -2.23; Al -4.34 -0.71 -2.23; Al -1.43 0.97 -4.64; Al 1.44 0.97 -4.64; C 1.53 2.77 3.81; C -0.63 -3.47 3.82; C -2.79 -2.23 3.81; C 0.81 -3.47 3.82; C -3.52 -0.98 3.80; C 2.98 -2.23 3.81; C 3.70 -0.98 3.80; C -3.52 1.52 3.80; C -2.79 2.77 3.81; C 3.70 1.52 3.80; C 2.98 2.77 3.81; C -0.63 4.02 3.82; C 0.81 4.02 3.82; Al -2.89 -1.54 -4.65; Al 2.89 -1.54 -4.65; Al 5.70 0.13 0.20; Al -5.70 0.13 0.20; Al 0.00 3.44 -4.61; Al -1.44 -4.04 -4.64; Al 1.45 -4.04 -4.64; C -4.96 -0.98 3.81; Al -4.32 0.96 -4.64; Al 4.32 0.96 -4.64; C -4.96 1.52 3.81; C 5.14 -0.98 3.81; C 5.14 1.52 3.81; C -5.68 0.27 3.82; C 5.86 0.27 3.81; Al 0.00 0.12 -7.00; C 0.00 0.11 7.15; C -1.44 0.11 7.14; C 0.73 -1.14 7.16; C 0.73 1.36 7.16; Al -1.44 -2.38 -7.00; Al 1.44 -2.37 -7.00; C -2.16 -1.14 7.14; Al 7.18 -0.72 -2.24; C 0.01 -2.39 7.17; Al -7.18 -0.72 -2.24; Sc -5.77 -1.54 -4.64; Sc 5.77 -1.54 -4.64; C 2.17 -1.14 7.16; Sc -2.88 0.12 -7.01; C -2.16 1.36 7.14; Sc 2.89 0.12 -7.01; C 2.17 1.36 7.16; Al 1.44 2.62 -6.99; Al -1.44 2.62 -7.00; C 0.01 2.61 7.16; C -1.44 -2.39 7.15; C 2.89 0.11 7.16; C -1.44 2.61 7.15; C 0.73 -3.64 7.16; C -3.60 -1.14 7.14; C 2.89 -2.39 7.16; C -7.12 0.27 3.82; C -3.60 1.36 7.14; C 2.89 2.61 7.16; C 0.73 3.86 7.16; C 7.30 0.27 3.82; C -2.16 -3.64 7.16; C 2.17 -3.64 7.16; C -4.32 0.11 7.14; C 4.33 0.11 7.16; Sc 0.00 -4.88 -7.00; Al -4.33 -2.38 -7.00; Al 4.33 -2.38 -7.00; C 0.01 -4.89 7.16; C -4.32 -2.39 7.15; C 4.33 -2.39 7.15; C 5.05 -1.14 7.16; C 5.06 1.36 7.16; Al -5.77 0.12 -7.01; Al 5.77 0.12 -7.01; C -5.76 0.11 7.15; Sc 0.00 1.78 -9.33; Al -1.46 -0.70 -9.40; Al 1.47 -0.70 -9.40; C -6.49 -1.14 7.17; C 6.50 -1.14 7.17; Al 0.00 -3.24 -9.40; Al -2.88 1.76 -9.40; Al 2.89 1.76 -9.40; C 7.22 0.11 7.16; Sc -2.88 -3.21 -9.34; Sc 2.89 -3.21 -9.34; Al -4.30 -0.70 -9.40; Al 4.31 -0.70 -9.40; Al 1.47 0.93 10.76; Al -1.46 0.93 10.77; Sc 0.01 -1.55 10.91; Al 2.89 -1.53 10.76; Al -2.88 -1.52 10.77; Al 0.01 3.47 10.77; Al 1.42 -4.07 10.77; Al -1.41 -4.07 10.77; Al 4.31 0.93 10.76; Al -4.29 0.93 10.77; Al -7.23 -0.70 -9.40; Al 7.24 -0.70 -9.40; Sc -5.76 -1.55 10.91; Sc 5.78 -1.55 10.91"}, "run_times": ["r²SCAN+rVV10 stresses of the perfect crystal, for its lattice, in the DFT code (4 atoms): 7 s on 16 vCPUs (AMD EPYC).", "relaxations with the learned potential PET-MAD, which propose the guest's sites, 3 runs (108 to 136 atoms): 85 to 574 s each on 16 vCPUs (AMD EPYC).", "r²SCAN+rVV10 relaxation, 16 runs (108 to 136 atoms): 70 to 777 s each on 8 vCPUs (AMD EPYC, AMD EPYC 9755, Intel Xeon).", "r²SCAN+rVV10 single point, with a search for lower electronic states, in the DFT code, 2 runs (108 atoms): 286 to 335 s each on 8 vCPUs (AMD EPYC, Intel Xeon).", "rev-vdW-DF2 stresses of the perfect crystal, for its lattice, in the DFT code (4 atoms): 7 s on 16 vCPUs (AMD EPYC).", "rev-vdW-DF2 single point, with a search for lower electronic states, in the DFT code, 2 runs (108 atoms): 122 to 263 s each on 8 vCPUs (Intel Xeon).", "RPBE+D4 stresses of the perfect crystal, for its lattice, in the DFT code (4 atoms): 8 s on 16 vCPUs (AMD EPYC).", "RPBE+D4 single point, with a search for lower electronic states, in the DFT code, 2 runs (108 atoms): 75 to 88 s each on 8 vCPUs (AMD EPYC, Intel Xeon).", "r²SCAN+rVV10 single point, with a search for lower electronic states, in the DFT code, 2 runs (136 atoms): 21 to 27 s each on one H200.", "r²SCAN+rVV10 single point, with a search for lower electronic states, in the DFT code, 6 runs (136 atoms): 164 to 378 s each on 16 vCPUs (AMD EPYC, Intel Xeon).", "rev-vdW-DF2 single point, with a search for lower electronic states, in the DFT code (136 atoms): 146 s on 16 vCPUs (Intel Xeon).", "rev-vdW-DF2 single point, with a search for lower electronic states, in the DFT code, 2 runs (136 atoms): 15 to 18 s each on one H200.", "RPBE+D4 single point, with a search for lower electronic states, in the DFT code (136 atoms): 374 s on 16 vCPUs (Intel Xeon).", "RPBE+D4 single point, with a search for lower electronic states, in the DFT code, 2 runs (136 atoms): 15 to 17 s each on one H200.", "r²SCAN+rVV10 single point, with a search for lower electronic states, in the DFT code (136 atoms): 38 s on one H100.", "rev-vdW-DF2 single point, with a search for lower electronic states, in the DFT code (136 atoms): 21 s on one H100.", "RPBE+D4 single point, with a search for lower electronic states, in the DFT code (136 atoms): 21 s on one H100."]}